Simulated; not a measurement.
{"conductor": "IrAl (CsCl type)", "boundary": "Σ11 (441)/(-2-25)[1-10] asymmetric tilt boundary", "disorientation_deg": 50.5, "series": ["The resistance of grain boundaries in IrAl (CsCl type): the misorientation of the (113) twin, on other planes through [1-10]", "The resistance of the Σ11 (441)/(-2-25)[1-10] asymmetric tilt boundary in cubic conductors"], "method": "Landauer transmission at zero bias between two semi-infinite perfect crystals, from plane-wave PAW DFT in our DFT code, in r²SCAN, PBEsol, LAK (the meta-GGA of Lebeda, Aschebrock and Kümmel) and PBEsol+SOC (with spin–orbit coupling), all on one structure. The junction's potential comes from a slab of 211 atoms, with about 15 Å or more of each crystal, k-points that span 57 Å or more, Fermi–Dirac occupations at 300 K and no search for lower electronic states. Each crystal's potential comes from a bulk run of its own. The plane waves fade out smoothly around 570 eV in r²SCAN, 330 eV in PBEsol, 570 eV in LAK and 330 eV in PBEsol+SOC. The conductance per area, G, is averaged over the electrons' energies at 300 K, with the atoms at rest, and is summed over 836 inequivalent k-points in r²SCAN, which the program refined. With G₁ and G₂ the perfect crystals' ballistic conductances, the specific resistance is 1/G − (1/G₁ + 1/G₂)/2, a formula that takes the arriving electrons' directions to be randomised. 1 fΩ m² is 10⁻¹⁵ Ω m². In r²SCAN, PBEsol, LAK and PBEsol+SOC we left out the program's second self-consistent run, at 300 K and on refined k-points.", "structure_found_by": "The clean boundary is flat, ordered and at 0 K. 374 trials on interatomic potentials, ranked by the learned potential PET-MAD, proposed its forms, at the crystal's own composition. r²SCAN relaxed the best in a periodic bicrystal, whose boundaries are about 13 Å apart, and this is the lowest that ended soundly, or the simplest that ties with it. It was then set between two perfect crystals at r²SCAN's lattice, which were held at the offset of that bicrystal's grains, and r²SCAN relaxed the 25 Å between them again, in a slab with about 7 Å or more of each.", "tests": "On 15 ordered grain boundaries in 11 conductors, 25 Å of each crystal in the slab changed the resistance by at most 0.5%. Relaxing a region about 10 Å thicker around each of those boundaries changed its resistance by at most 2%. As a second code, SIESTA with TBtrans repeated 200 of our smaller ordered boundaries in PBEsol, on the same structures and by the same formula. Of those, 95 had a guest, and 183 were drawn at random. It gave no result on 2 more. Our DFT code's whole resistance differed from SIESTA's by a median 1.3%, and by at most 20%.", "lab_check": "We found no usable measurement of the resistance of a boundary or fault in such a compound. On elemental metals' clean boundaries this method missed its lab check, as in earlier studies, since real polycrystals resisted up to several times as much.", "doubts": ["Some of these results are doubtful; see the notes after them."], "results": {"r²SCAN": {"specific_resistance_fOhm_m2": 11.9, "conductance_per_fOhm_m2": 0.06622, "perfect_crystal's_ballistic_conductance_per_fOhm_m2": {"lower grain": 0.309, "upper grain": 0.313}, "percent_of_channels_reflected": {"lower grain": 78.5, "upper grain": 78.9}, "percent_that_must_reflect_for_want_of_a_channel_at_the_same_wavevector_of_this_cell": {"lower grain": 16.0, "upper grain": 17.0}, "program's_estimate_of_the_k_sum's_error_in_the_conductance_percent": 0.8}, "PBEsol": {"specific_resistance_fOhm_m2": 10.8, "conductance_per_fOhm_m2": 0.07222, "perfect_crystal's_ballistic_conductance_per_fOhm_m2": {"lower grain": 0.324, "upper grain": 0.329}, "percent_of_channels_reflected": {"lower grain": 77.7, "upper grain": 78.1}, "percent_that_must_reflect_for_want_of_a_channel_at_the_same_wavevector_of_this_cell": {"lower grain": 15.0, "upper grain": 16.0}, "program's_estimate_of_the_k_sum's_error_in_the_conductance_percent": 0.8}, "LAK": {"specific_resistance_fOhm_m2": 14.7, "conductance_per_fOhm_m2": 0.05492, "perfect_crystal's_ballistic_conductance_per_fOhm_m2": {"lower grain": 0.281, "upper grain": 0.284}, "percent_of_channels_reflected": {"lower grain": 80.5, "upper grain": 80.6}, "percent_that_must_reflect_for_want_of_a_channel_at_the_same_wavevector_of_this_cell": {"lower grain": 17.0, "upper grain": 18.0}, "program's_estimate_of_the_k_sum's_error_in_the_conductance_percent": 0.8}, "PBEsol+SOC": {"specific_resistance_fOhm_m2": 11.3, "conductance_per_fOhm_m2": 0.06888, "perfect_crystal's_ballistic_conductance_per_fOhm_m2": {"lower grain": 0.305, "upper grain": 0.31}, "percent_of_channels_reflected": {"lower grain": 77.4, "upper grain": 77.8}, "percent_that_must_reflect_for_want_of_a_channel_at_the_same_wavevector_of_this_cell": {"lower grain": 13.0, "upper grain": 15.0}, "program's_estimate_of_the_k_sum's_error_in_the_conductance_percent": 0.9}}, "range_across_methods_as_percent_of_their_mean": 31.9, "resistivity_that_one_such_boundary_across_a_line_every_10_nm_would_add_uOhm_cm": {"r²SCAN": 119, "PBEsol": 108, "LAK": 147, "PBEsol+SOC": 113}, "copper_calculated_likewise": {"boundary": "Σ5 (210)[001] symmetric tilt boundary", "specific_resistance_fOhm_m2": {"r²SCAN": 0.142, "PBEsol": 0.14, "LAK": 0.146}, "this_boundary's_over_that": {"r²SCAN": 84, "PBEsol": 77, "LAK": 100}}, "the_boundary": {"about": "In r²SCAN, for the clean boundary in the periodic bicrystal. A bond joins unlike atoms within 3.24 Å. An atom is disturbed if its neighbours lie, as a root mean square, over a tenth of the shortest bond from their places in either grain.", "lattice_constants_A": [2.994, 2.994, 2.994], "energy_J_m2": 1.509, "excess_volume_A3_per_A2": 0.6, "repeat's_area_A2": 51.5, "the_boundary's_plane_is": "no mirror or glide plane", "disturbed_atoms_per_nm2": 35.0, "net_bonds_missing_per_nm2": 15.5, "shortest_distances_A": {"bicrystal": {"Al–Al": 2.83, "Al–Ir": 2.34, "Ir–Ir": 2.56}, "bulk": {"Al–Al": 2.99, "Al–Ir": 2.59, "Ir–Ir": 2.99}}}, "its_electrons": {"method": "r²SCAN", "percent_reflected_at_0.15_eV_below_the_Fermi_level_at_it_and_0.15_eV_above": [73, 79, 82], "least_and_most_Bader_charge_e": {"between_the_crystals": {"Ir": [-2.74, -1.94], "Al": [2.0, 2.33]}, "in_the_lower_crystal": {"Al": 2.33, "Ir": -2.33}}}, "structure": {"repeat_in_the_plane_A": [[4.2336, 0.0, 0.0], [2.1168, 12.1601, 0.0]], "lower_crystal": {"fills_the_heights_below_A": 0.474, "vectors_A": [[4.2336, 0.0, 0.0], [-2.1168, 12.1601, 0.0], [0.0, -2.9479, 0.5211]], "atoms_A": [["Ir", 4.234, 1.105, 4.252], ["Al", 4.234, 0.0, 6.597]]}, "atoms_between_A": [["Ir", 2.117, 9.583, 0.61], ["Al", 4.234, 8.107, 0.851], ["Ir", 2.117, 6.635, 1.13], ["Al", 4.234, 5.158, 1.376], ["Ir", 2.117, 3.687, 1.651], ["Al", 4.234, 2.216, 1.901], ["Ir", 2.117, 0.742, 2.167], ["Al", 2.117, 11.43, 2.424], ["Ir", 4.234, 9.954, 2.682], ["Al", 2.117, 8.48, 2.944], ["Ir", 4.234, 7.005, 3.197], ["Al", 2.117, 5.528, 3.471], ["Ir", 4.234, 4.054, 3.723], ["Al", 2.117, 2.583, 4.001], ["Ir", 4.234, 1.109, 4.246], ["Al", 4.234, 11.801, 4.516], ["Ir", 2.117, 10.326, 4.754], ["Al", 4.234, 8.856, 5.022], ["Ir", 2.117, 7.378, 5.268], ["Al", 4.234, 5.902, 5.541], ["Ir", 2.117, 4.426, 5.797], ["Al", 4.234, 2.945, 6.088], ["Ir", 2.117, 1.475, 6.328], ["Al", 0.0, 0.001, 6.624], ["Ir", 4.234, 10.696, 6.827], ["Al", 2.117, 9.233, 7.126], ["Ir", 4.234, 7.758, 7.323], ["Al", 2.117, 6.293, 7.645], ["Ir", 4.234, 4.803, 7.839], ["Al", 2.117, 3.305, 8.198], ["Ir", 4.234, 1.84, 8.401], ["Al", 2.117, 0.365, 8.751], ["Ir", 2.117, 11.068, 8.905], ["Al", 4.234, 9.612, 9.207], ["Ir", 2.117, 8.142, 9.404], ["Al", 4.234, 6.705, 9.675], ["Ir", 2.117, 5.185, 9.895], ["Al", 4.234, 3.711, 10.167], ["Ir", 2.117, 2.177, 10.502], ["Al", 4.234, 0.647, 10.886], ["Ir", 4.234, 11.352, 11.037], ["Ir", 4.234, 8.531, 11.488], ["Al", 2.117, 7.064, 11.866], ["Ir", 4.234, 5.574, 11.865], ["Al", 2.117, 10.073, 11.949], ["Ir", 4.234, 2.664, 12.396], ["Al", 2.117, 4.136, 12.528], ["Al", 2.117, 0.93, 13.113], ["Ir", 4.234, 10.405, 13.649], ["Al", 4.234, 7.629, 13.841], ["Ir", 4.234, 5.042, 14.375], ["Ir", 4.234, 0.071, 14.73], ["Al", 4.234, 2.546, 14.732], ["Al", 2.117, 9.553, 14.801], ["Ir", 2.117, 6.977, 15.235], ["Al", 2.117, 4.359, 15.521], ["Ir", 2.117, 1.792, 15.903], ["Al", 4.234, 11.394, 15.941], ["Ir", 4.234, 8.807, 16.232], ["Al", 4.234, 6.214, 16.552], ["Ir", 4.234, 3.618, 16.964], ["Al", 4.234, 1.002, 17.099], ["Ir", 2.117, 10.604, 17.309], ["Al", 2.117, 8.027, 17.512], ["Ir", 2.117, 5.447, 17.922], ["Al", 2.117, 2.854, 18.174], ["Ir", 2.117, 0.24, 18.436], ["Al", 4.234, 9.853, 18.584], ["Ir", 4.234, 7.297, 18.897], ["Al", 4.234, 4.714, 19.21], ["Ir", 4.234, 2.098, 19.484], ["Al", 2.117, 11.673, 19.678], ["Ir", 2.117, 9.111, 19.934], ["Al", 2.117, 6.544, 20.203], ["Ir", 2.117, 3.948, 20.523], ["Al", 2.117, 1.353, 20.747], ["Ir", 4.234, 10.927, 21.013], ["Al", 4.234, 8.371, 21.237], ["Ir", 4.234, 5.796, 21.532], ["Al", 4.234, 3.2, 21.796], ["Ir", 4.234, 0.611, 22.058], ["Al", 2.117, 10.195, 22.291], ["Ir", 2.117, 7.627, 22.559], ["Al", 2.117, 5.046, 22.833], ["Ir", 2.117, 2.458, 23.1], ["Al", 4.234, 12.032, 23.347], ["Ir", 4.234, 9.452, 23.611], ["Al", 4.234, 6.884, 23.87], ["Ir", 4.234, 4.299, 24.135], ["Al", 4.234, 1.713, 24.395], ["Ir", 2.117, 11.289, 24.651], ["Al", 2.117, 8.715, 24.917], ["Ir", 2.117, 6.139, 25.164], ["Al", 2.117, 3.555, 25.446], ["Ir", 2.117, 0.975, 25.682]], "upper_crystal": {"fills_the_heights_above_A": 25.828, "vectors_A": [[-4.2336, 0.0, 0.0], [2.1168, -12.1601, 0.0], [0.0, -5.1588, 0.5211]], "atoms_A": [["Ir", 4.234, 2.069, 19.444], ["Al", 4.234, -0.51, 19.704]]}}, "notes_on_the_results": {"doubts": ["In r²SCAN, PBEsol, LAK and PBEsol+SOC: a crystal's potential in the slab strays from its bulk's by over 0.15 eV somewhere, so the slab may be too short.", "In the transmission's longer slab r²SCAN leaves a force of 0.27 eV/Å on a relaxed atom."]}, "run_times": ["r²SCAN relaxation between two leads, in our DFT code (149 atoms): 19 s on one H200.", "r²SCAN transmission in our DFT code (211 atoms): 477 s on one H100.", "PBEsol transmission in our DFT code (211 atoms): 281 s on one H100.", "LAK transmission in our DFT code (211 atoms): 525 s on one H100.", "PBEsol+SOC transmission in our DFT code (211 atoms): 1,790 s on one H100."]}